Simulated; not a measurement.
{"formula": "SnSbTe4", "space_group": "C2/m", "property": "optical response and colour of a metal", "method": {"name": "r²SCAN+rVV10", "program": "dft", "known_error": "In our tests on 21 metals, its reflectance near 633 nm missed the measured one by 4 percentage points in the median, but by 19 to 28 in copper, TiN and AuAl₂, and in an earlier test by 38 in VN."}, "notes": ["The spectrum is that of independent particles, without local fields or spin–orbit coupling. The free electrons' damping isn't calculated, but taken as 0.1 eV. The transitions between bands are smeared by 0.1 eV, and their lifetimes, which would smooth peaks and dips, are left out.", "Local fields would change ε most for light polarised perpendicular to its layers.", "The lowest plasmon is taken as the first energy at which ε₁ rises through zero with an ε₂ under 2, or under 5 if that zero is sharp. The strongest peak of energy loss can lie far higher. Over 8 eV ε₁ often grazes zero, so the plasmon can be many eV wide, and another zero could have counted. Its energy hasn't been tested against measurement."], "structure": {"cell": {"a": 13.318, "b": 4.318, "c": 7.209, "beta": 115.37}, "sites": [["Sn", "2a", 0, 0, 0], ["Sb", "2d", 0, 0.5, 0.5], ["Te", "4i", 0.1518, 0, 0.4685], ["Te", "4i", 0.3539, 0, 0.038]], "relaxed_in": "r²SCAN+rVV10", "starting_structure": "a calculated one from the Alexandria database"}, "values": {"unscreened_plasma_energy_of_free_electrons_eV": 5.67, "least_unscreened_plasma_energy_over_polarisations_eV": 2.5, "polarisation_of_plasmon_and_onset": "in the direction in which the crystal conducts best", "lowest_plasmon_eV": 16.57, "interband_onset_eV": null, "reflectance_percent": {"450 nm": 64, "550 nm": 63, "633 nm": 63, "650 nm": 63}, "permittivity_at_633_nm": {"ε1": -3.5, "ε2": 14}, "interband_ε2": {"0.5 eV": 54, "0.75 eV": 56, "1 eV": 36, "1.25 eV": 32, "1.5 eV": 20, "2 eV": 13, "3 eV": 15, "5 eV": 4.0}, "plasmonic_quality_−ε1/ε2_at_633_nm": 0.25, "colour_CIELAB": {"L*": 84, "a*": 0, "b*": -1, "C*": 1}, "sunlight_absorbed_by_an_opaque_piece_percent": 33, "daylight_through_a_10_nm_film_percent": 21, "width_of_hyperbolic_range_eV": 0.75, "absorption_of_a_small_sphere_in_water_um2_per_um3": {"400 to 700 nm": 14, "700 to 1350 nm": 3.4}, "mean_interband_ε2_from_800_to_2500_nm": 40}, "ground_state": {"method": "r²SCAN+rVV10", "program": "dft", "energy_above_hull_meV_per_atom": 59, "magnetic_order": "none"}, "notes_on_the_results": {"notes": ["A reflectance is a flat surface's at normal incidence, and the colour is that of its mirror reflection in daylight. They and ε are means over polarisations. The film is free-standing, and the sunlight is AM1.5G. The sphere is far smaller than the wavelength, and a value for a range is a mean over photon energy.", "The crystal is so anisotropic that the film is calculated from the whole tensor of ε, and not from its mean. The film's value is the daylight that passes through flat grains which are much wider than the wavelength, averaged over all their orientations, for unpolarised light that falls face on. A single crystal 10 nm thick would pass 16 to 26%, depending on its orientation. A film whose grains are far smaller than its thickness would pass 21%, by Bruggeman's effective medium. We haven't tested either model of the grains against a measured film, and grains of a size between them can give a value outside both.", "The free electrons' plasma energy is 5.67 eV (7.0 at 3° from a, 6.5 along b and 2.5 nearly perpendicular to the ab plane). The plasmon is given for light polarised in the direction in which the crystal conducts best. That polarisation's ε₁ first rises through zero at 6.45 eV, but with an ε₂ of 3.7 that is too damped to count as a plasmon. With such a loss a zero counts only if its width is under a fifth of its energy, and this one's width is 1.67 eV. The lowest zero that is sharp, or has little loss, is the plasmon at 16.57 eV.", "Up to 8 eV, the mean ε₂ of the transitions between bands has local peaks of 61 at 0.6 eV, 21 at 2.6 eV and 5.8 at 7.0 eV. For light polarised in the direction in which the crystal conducts best, the ε₂ of the transitions between bands is already over 1 at 0.3 eV, the lowest energy that is looked at, so no onset is given. A clear window, in which it stays under 1 just above the plasmon, is looked for only where the plasmon lies under 5 eV.", "At 633 nm, by axis, ε is −19 + 14i at 3° from a, −12 + 16i along b and 20 + 11i nearly perpendicular to the ab plane. Depending on the polarisation, the reflectance runs from 44 to 77%, a contrast of 33 points.", "The absorption of a small sphere of it in water has no strong, clear peak between 0.5 and 5 eV, but rises to 121 μm² per μm³ by 5 eV. The sphere's plasmon needs ε₁ near −3.5 and a small ε₂.", "From 1.52 eV to 2.27 eV the crystal is hyperbolic: ε₁ is negative for one polarisation and positive for another, and in both larger in size than ε₂. The loss matters least at 1.78 eV, where ε is −23 + 15i along a and 15 + 9.7i perpendicular to the ab plane. Its lower end is set by the positive ε₁, and just beyond it ε is 11 + 11i perpendicular to the ab plane. Its upper end is set by the positive ε₁, and just beyond it ε is 23 + 24i nearly perpendicular to the ab plane."]}, "run_times": {"this_property": ["r²SCAN+rVV10 single point with independent-particle optics (6 atoms, 300 k-points, 150-point k-mesh for the optics, 99 bands, k·p interpolation between the k-points): 63 s on 4 vCPUs (AMD EPYC)."]}}